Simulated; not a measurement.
{"formula": "SrPaCl6", "space_group": "C2/m", "property": "effective masses", "method": {"name": "r²SCAN+rVV10 without spin–orbit coupling or phonons, as the bare bands' conductivity masses, averaged over each edge's carriers at 300 K", "program": "The DFT code and BoltzTraP2 26.3.1"}, "notes": ["A carrier's mass is the harmonic mean over directions.", "The distance to the next band is the least at one k-point, among the states within 0.1 eV of the edge.", "A density-of-states mass is that of one band with both spins which would hold as many carriers.", "The moments are held in their order, which a real crystal may have lost at 300 K. Another order, even of nearly the same energy, can halve or double a heavy mass.", "Values are capped at 50 mₑ. A heavier mass is only rough, and the interpolation's noise can make it far too light.", "In reality an actinide's 5f bands are much changed by spin–orbit coupling and by correlation, which are left out, so the figures for any edge that is made of them are only a rough guide.", "Coordinates of k are in the reciprocal axes of the conventional cell.", "The remaining notes are on the crystal's structure and ground state.", "Few compounds of Pa have been made, so a missing competing phase is likelier than usual.", "A partly filled 5f shell has several states in r²SCAN, and a calculation can end in one that is up to 0.1 eV per atom above the lowest, with another gap and another ranking of the magnetic orders.", "r²SCAN puts the filled 5f levels of protactinium too high and the empty ones too low, so the real gap may be much wider than r²SCAN's, as it was by 1.5 to 2 eV in our tests of three dioxides.", "With spin–orbit coupling a gap in r²SCAN+rVV10 is usually too narrow, so it needn't be nearer the real one than the gap without.", "r²SCAN+rVV10 can choose the wrong magnetic order, or give one to a crystal that really has none."], "caution": "Some of these results are doubtful; see the notes after them.", "structure": {"cell": {"a": 6.982, "b": 10.833, "c": 6.88, "beta": 104.64}, "sites": [["Sr", "2a", 0, 0, 0], ["Pa", "2d", 0, 0.5, 0.5], ["Cl", "4i", 0.2341, 0, 0.7126], ["Cl", "8j", 0.2143, 0.3341, 0.7468]], "relaxed_in": "r²SCAN+rVV10", "starting_structure": "a calculated one from the Open Quantum Materials Database"}, "values": {"electron_mass_mₑ": 8.4, "electron_masses_by_direction_mₑ": {"at 2° from [101]": 3.3, "at 3° from [10−1]": 25, "along b": "over 50"}, "electron_mass_within_layers_mₑ": 5.8, "electron_density_of_states_mass_mₑ": 6.8, "effective_density_of_conduction_states_at_300_K_per_cm3": 4.5e+20, "conduction_bottom_at": "zone-boundary point k = (0, 1, 0.5)", "distance_to_the_next_conduction_band_of_its_spin_eV": 0.02, "distance_to_the_conduction_bottom_of_the_other_spin_eV": 0.43, "hole_mass_mₑ": "over 50", "hole_masses_by_direction_mₑ": {"along b": "over 50", "at 5° from a": "over 50", "at 5° from the normal to the ab plane": "over 50"}, "hole_mass_within_layers_mₑ": "over 50", "hole_density_of_states_mass_mₑ": 21, "effective_density_of_valence_states_at_300_K_per_cm3": 2.5e+21, "valence_top_at": "Γ", "distance_to_the_next_valence_band_of_its_spin_eV": 2.95, "distance_to_the_valence_top_of_the_other_spin_eV": 2.97}, "ground_state": {"method": "r²SCAN+rVV10", "program": "dft", "energy_above_hull_meV_per_atom": 57, "magnetic_order": "ferromagnetic", "kind_of_order_is_decided_in_this_method": false}, "notes_on_the_results": {"notes": ["Electrons, whose edge lies at the zone-boundary point k = (0, 1, 0.5): 3.26 mₑ at 2° from [101], 25.2 at 3° from [10−1] and 110 along b, with a harmonic mean of 8.44. Within the layers the mass runs from 3.26 mₑ at 2° from [101] to 25.2 at 3° from [10−1], with a harmonic mean of 5.78. Their density-of-states mass, that of one band with both spins which would hold as many carriers as all their valleys do, is 6.80 mₑ. At the edge's own wavevector, the next band of its spin lies 0.16 eV higher. Among the states within 0.1 eV of the edge, that vertical distance falls to about 0.02 eV. The other spin's edge lies about 0.43 eV higher.", "Holes, whose edge lies at Γ: 290 mₑ along b, 560 at 5° from a and 1400 at 5° from the normal to the ab plane, with a harmonic mean of 500. Within the layers the mass runs from 560 mₑ at 5° from a to 1400 at 5° from the normal to the ab plane, with a harmonic mean of 790. Their density-of-states mass, that of one band with both spins which would hold as many carriers as all their valleys do, is 21.3 mₑ. At the edge's own wavevector, the next band of its spin lies 3.13 eV lower. Among the states within 0.1 eV of the edge, that vertical distance falls to about 2.95 eV. The other spin's edge lies about 2.97 eV lower.", "The gap of these bands, 1.21 eV, is well under HSE06's, 3.29, so their edges may be other states than the real ones, or have other shapes.", "The remaining notes are on the crystal's structure and ground state.", "Another structure of this formula, one from Alexandria in space group R-3, lies 17 meV per atom below the crystal.", "The ground state's moments on protactinium are the spins alone, without the orbital moments that spin–orbit coupling brings. The real moments on protactinium, and their order, may be quite different, or they may vanish.", "The magnetic order is undecided, since the lowest states are too close to rank with confidence.", "The gap depends on the order: in r²SCAN+rVV10 and on the same k-points, another state, with opposed spins and no net moment, has a gap that is 0.05 eV wider."], "on_the_method": {"known_error": "We have no test on magnets or on bands as narrow as its electrons' and holes', whose masses depend strongly on the functional, and whose real carriers often hop as small polarons."}}, "run_times": {"this_property": ["r²SCAN+rVV10 single point with band energies, 4 runs (8 atoms, 192 k-points, spin-polarised): from 22 s (bands at 64 k-points) to 37 s (bands at 320 k-points) on 16 vCPUs (Intel Xeon), summing to 1.9 min.", "BoltzTraP2, band interpolation and Boltzmann transport (8 atoms, 9 bands, 329 irreducible k-points): 6 s on 4 vCPUs (AMD EPYC).", "Together these used 31 vCPU-minutes."]}}